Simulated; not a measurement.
{"material": "amorphous Si₂₀Te₈₀", "nominal_atomic_percent": {"Si": 20.0, "Te": 80.0}, "how_its_cells_were_made": "A learned potential (a NEP) cooled 6 melts of about 100 atoms (starting temperature 1200 K) at 0.7 K/ps, under 0.3 GPa, and another, PET-MAD, annealed them. VASP, in r²SCAN+rVV10 without spin, then relaxed each glass's atoms and volume at 0 K. The melts were cooled under a load, which was chosen to bring six trial glasses near their measured densities. So fast a quench leaves more disorder than a real glass has, and the composition may really crystallise or unmix.", "cell": "Number 3 of 6. One cell's values scatter about the glass's.", "atoms_in_the_cell": {"Si": 20, "Te": 80}, "structure": {"method": "A learned potential's quench, last relaxed in r²SCAN+rVV10 by our DFT code.", "cubic_cell_side_angstrom": 15.331, "positions_angstrom": {"Si": [[5.33, 4.59, 13.71], [11.58, 5.14, 8.87], [7.79, 1.06, 12.73], [9.55, 10.78, 7.42], [7.52, 13.5, 15.08], [1.75, 9.23, 14.67], [4.03, 3.06, 10.68], [6.67, 1.93, 4.82], [6.54, 11.41, 0.12], [0.44, 14.34, 10.97], [2.84, 9.03, 8.11], [10.64, 8.79, 10.12], [12.45, 5.17, 12.4], [1.44, 0.67, 9.66], [0.7, 12.16, 13.78], [14.28, 13.76, 7.76], [2.64, 6.39, 5.67], [7.34, 12.52, 3.16], [5.81, 11.1, 7.98], [9.07, 11.91, 9.41]], "Te": [[5.1, 11.08, 13.44], [13.29, 13.86, 1.69], [9.55, 11.21, 2.87], [4.51, 5.59, 0.58], [13.61, 5.78, 10.24], [11.69, 9.6, 7.96], [10.04, 5.45, 1.28], [3.18, 1.38, 2.49], [13.06, 10.66, 2.61], [13.57, 12.89, 14.0], [11.93, 14.69, 8.23], [5.54, 3.19, 6.74], [0.42, 7.34, 0.33], [8.6, 10.01, 10.99], [10.16, 12.42, 5.62], [0.27, 6.57, 6.9], [8.56, 5.61, 4.81], [5.45, 6.34, 11.93], [6.63, 7.27, 1.46], [9.45, 8.52, 4.12], [0.59, 0.34, 7.28], [0.44, 2.6, 10.9], [10.51, 3.55, 11.96], [13.81, 2.81, 6.8], [13.86, 0.18, 11.99], [3.63, 2.78, 13.19], [6.04, 14.73, 13.48], [11.45, 7.22, 13.58], [11.88, 3.82, 2.7], [13.97, 7.48, 4.72], [15.22, 12.29, 9.57], [11.02, 13.2, 10.37], [10.26, 0.27, 13.28], [3.98, 0.73, 9.66], [9.59, 6.53, 9.66], [5.61, 1.83, 0.68], [1.78, 3.4, 1.05], [0.79, 10.0, 12.45], [1.66, 11.4, 0.65], [7.56, 3.25, 14.24], [7.71, 1.13, 10.3], [4.28, 7.05, 7.45], [9.77, 12.88, 14.16], [5.33, 11.28, 2.33], [14.22, 1.99, 4.1], [4.19, 8.59, 14.39], [11.41, 1.89, 0.1], [8.69, 10.08, 0.19], [2.82, 7.58, 3.52], [0.78, 5.87, 13.27], [11.21, 2.73, 9.43], [1.26, 14.68, 2.04], [6.86, 13.12, 9.18], [6.34, 3.46, 2.81], [14.46, 0.96, 0.96], [12.86, 10.37, 15.21], [4.29, 10.18, 9.8], [11.35, 7.73, 2.25], [9.04, 1.57, 5.6], [7.79, 14.66, 1.96], [12.49, 9.07, 11.82], [1.99, 10.55, 6.37], [5.04, 15.31, 4.88], [0.53, 4.46, 3.34], [14.12, 4.09, 13.97], [10.2, 1.6, 2.96], [7.52, 5.09, 7.37], [2.2, 13.84, 12.69], [2.72, 3.9, 5.18], [4.42, 11.9, 5.98], [7.29, 13.47, 5.5], [14.35, 12.59, 5.51], [0.7, 8.21, 9.14], [11.96, 5.06, 6.36], [6.04, 6.87, 4.09], [12.69, 14.64, 4.42], [6.4, 4.06, 10.51], [2.22, 4.49, 9.71], [0.24, 9.22, 3.19], [7.48, 9.39, 7.0]]}}, "density": {"method": "The volume that VASP's r²SCAN+rVV10 gave after the learned potential's quench.", "known_error": "It was about 4% under the measured density in 32 chalcogenide glasses and films.", "g_per_cm3": 4.96}, "thermal_conductivity": {"method": "Calculated by the harmonic theory of Allen and Feldman, in r²SCAN+rVV10 without spin, by our plane-wave PAW DFT code. That relaxed the cell's atoms again at its volume, to 0.003 eV/Å, and found its force constants by perturbation theory, at 300 eV and Γ. They were interpolated to 4×4×4 wavevectors, with the long-ranged forces of the Born charges. A mode's diffusivity sums its couplings to the others by the heat flux, and we gave that sum's delta function a Gaussian's standard deviation of 0.29 meV, which is four spacings of the lower half of the modes. The modes have Bose–Einstein statistics, and the structure is frozen at every temperature. Anharmonicity, the long free paths of sound waves, any electrons' heat and a film's interfaces are left out.", "known_error": "It usually reads low, and it failed its check on changes. For about 35 chalcogenide glasses and films at room temperature, it gave a median of about 0.75 of the measured value, and 0.6 to 1.15 for eight in ten. Most bulk selenides read about 0.7, as did Ge₂Sb₂Te₅, the best-measured film, while one laboratory's films and two Te-rich glasses mostly read high. It followed the changes among bulk Ge–Ga–Se glasses, but among like tellurides it did worse than assuming none. Other temperatures are unchecked, and many such glasses soften or crystallise below 600 K.", "at_300_k_w_per_m_k": 0.12, "along_x_y_and_z_at_300_k_w_per_m_k": [0.112, 0.139, 0.11], "by_temperature_w_per_m_k": {"100 K": 0.113, "150 K": 0.117, "200 K": 0.119, "250 K": 0.12, "300 K": 0.12, "400 K": 0.121, "500 K": 0.121, "600 K": 0.121}}, "dielectric_response": {"method": "Perturbation theory in r²SCAN+rVV10 by our DFT code, on one shifted k-point, with the ions' part from the harmonic modes at Γ. One soft mode can dominate that part in a cell.", "known_error": "These weren't checked against measurements, and defect levels in a quenched cell's gap can inflate them. In 99 chalcogenide cells the electronic constant was a median 6% above that of a method in VASP, and the static one 9%. In this cell, the program warned that the k-points may be too few for this response.", "electronic_dielectric_constant": 13.8, "static_dielectric_constant": 31.3, "mean_born_charges_e": {"Si": 1.92, "Te": -0.48}}, "run_times": ["r²SCAN+rVV10 relaxation, perturbation theory with a field and Allen–Feldman sums in our DFT code (100 atoms): 2,776 s on 16 vCPUs (AMD EPYC)."]}